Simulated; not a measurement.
{"formula": "VAl10", "space_group": "Fd-3m", "property": "Bader charges", "method": {"name": "r²SCAN, with Bader's analysis of the density", "program": "our DFT code", "known_error": "In our tests on over 100 crystals, our DFT code's and VASP's mean charges of an element differed by 0.01 e in the median, and by about 0.3 e at most, in perchlorates, where our DFT code's match a calculation with all the electrons."}, "notes": ["Sites are numbered by element in the order of the structure's list, and are given only where an element's atoms differ by 0.05 e or more.", "A Bader charge is not an oxidation state: in a salt it's usually smaller, and in an alloy it also counts how the atoms share the space.", "Our own script averages the atoms' charges, and gives any maximum of the density on a bond between two like atoms of a non-metal or metalloid to those atoms.", "Electrons between the atoms, as in an electride, count as an atom's unless the density has a maximum there."], "values": {"mean_charges_e": {"V": -0.44, "Al": 0.04}, "charges_of_unlike_sites_e": {"Al1": 0.23, "Al2": -0.04, "Al3": 0.06}, "mean_basin_volumes_Å3": {"V": 15.2, "Al": 16.9}}, "structure": {"origin_choice": 2, "cell": {"a": 14.336}, "sites": [["V", "16c", 0, 0, 0], ["Al", "16d", 0.5, 0.5, 0.5], ["Al", "48f", 0.2648, 0.125, 0.125], ["Al", "96g", 0.0597, 0.0597, 0.8233]], "relaxed_in": "r²SCAN", "starting_structure": "a calculated one from the Materials Project"}, "ground_state": {"method": "r²SCAN", "program": "our DFT code", "energy_above_hull_meV_per_atom": 25, "magnetic_order": "none"}, "run_times": {"this_property": ["Our DFT code, r²SCAN single point with Bader charges (44 atoms, 5×5×5 k-mesh): 3.0 min on 16 vCPUs (Intel Xeon)."]}}